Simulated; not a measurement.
{"formula": "C10H16N4Se3", "space_group": "P2_1", "property": "Bader charges", "method": {"name": "r²SCAN+rVV10, with Bader's analysis of the density", "program": "our DFT code", "known_error": "In our tests on over 100 crystals, our DFT code's and VASP's mean charges of an element differed by 0.01 e in the median, and by about 0.3 e at most, in perchlorates, where our DFT code's match a calculation with all the electrons."}, "notes": ["Sites are numbered by element in the order of the structure's list, and are given only where an element's atoms differ by 0.05 e or more.", "A Bader charge is not an oxidation state: in a salt it's usually smaller, and in an alloy it also counts how the atoms share the space.", "Our own script averages the atoms' charges, and gives any maximum of the density on a bond between two like atoms of a non-metal or metalloid to those atoms.", "The remaining notes are on the crystal's structure and ground state.", "In a crystal of molecules, the gap in r²SCAN+rVV10 was typically 35 to 45% narrower than by G₀W₀ in our tests."], "structure": {"cell": {"a": 5.15, "b": 10.486, "c": 12.758, "beta": 100.01}, "sites": [["C", "2a", 0.0009, 0, 0.1088], ["C", "2a", 0.0719, 0.7803, 0.6324], ["C", "2a", 0.0761, 0.9992, 0.749], ["C", "2a", 0.1405, 0.9038, 0.582], ["C", "2a", 0.1515, 0.3002, 0.3061], ["C", "2a", 0.1793, 0.5614, 0.9844], ["C", "2a", 0.1958, 0.4196, 0.1372], ["C", "2a", 0.3639, 0.1083, 0.6573], ["C", "2a", 0.3669, 0.4101, 0.6818], ["C", "2a", 0.4907, 0.8057, 0.2479], ["H", "2a", 0.0198, 0.3965, 0.8947], ["H", "2a", 0.0235, 0.438, 0.4775], ["H", "2a", 0.0081, 0.7105, 0.5698], ["H", "2a", 0.0512, 0.5338, 0.8167], ["H", "2a", 0.1599, 0.6653, 0.9797], ["H", "2a", 0.1852, 0.2174, 0.2587], ["H", "2a", 0.1588, 0.4138, 0.689], ["H", "2a", 0.2059, 0.0255, 0.1079], ["H", "2a", 0.2451, 0.7434, 0.6857], ["H", "2a", 0.292, 0.7922, 0.2654], ["H", "2a", 0.3132, 0.8949, 0.5439], ["H", "2a", 0.3349, 0.3218, 0.3602], ["H", "2a", 0.3816, 0.393, 0.5988], ["H", "2a", 0.3854, 0.5363, 0.9842], ["H", "2a", 0.4733, 0.8305, 0.1636], ["H", "2a", 0.4564, 0.5028, 0.7046], ["N", "2a", 0.089, 0.4074, 0.2318], ["N", "2a", 0.1116, 0.523, 0.0853], ["N", "2a", 0.1977, 1.0022, 0.6648], ["N", "2a", 0.3699, 0.1851, 0.7381], ["Se", "2a", 0.1465, 0.1294, 0.8475], ["Se", "2a", 0.4248, 0.3001, 0.0986], ["Se", "2a", 0.4553, 0.6255, 0.4546]], "relaxed_in": "r²SCAN+rVV10", "starting_structure": "a measured one from the Crystallography Open Database"}, "values": {"mean_charges_e": {"C": 0.41, "H": 0.04, "N": -1.29, "Se": 0.15}, "charges_of_unlike_sites_e": {"C1": -0.02, "C2": 0.01, "C3": 0.96, "C4": 0.31, "C5": 0.32, "C6": 0.37, "C7": 0.88, "C8": 0.88, "C9": -0.02, "C10": 0.37, "H1": 0.02, "H2": 0.06, "H3": 0.06, "H4": 0.01, "H5": 0.03, "H6": 0.08, "H7": 0.01, "H8": 0.02, "H9": 0.04, "H10": 0.05, "H11": 0.09, "H12": 0.05, "H13": 0.03, "H14": 0.05, "H15": 0.03, "H16": 0.02, "Se1": 0.85, "Se2": -0.2, "Se3": -0.2}, "mean_basin_volumes_Å3": {"C": 8.3, "H": 6.7, "N": 11.5, "Se": 32.4}}, "ground_state": {"method": "r²SCAN+rVV10", "program": "our DFT code", "energy_above_hull_meV_per_atom": 181, "magnetic_order": "none"}, "notes_on_the_results": {"notes": ["The remaining notes are on the crystal's structure and ground state.", "Its volume ends 5% smaller than in the measured structure from which it began. The calculation leaves out thermal and zero-point expansion."]}, "run_times": {"this_property": ["Our DFT code, r²SCAN+rVV10 single point with Bader charges (66 atoms, 72 k-points): 56 s on 16 vCPUs (AMD EPYC)."]}}